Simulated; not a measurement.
{"formula": "Sr2PdSn3", "space_group": "Cm", "property": "electric field gradients and quadrupole couplings", "method": {"name": "r²SCAN", "program": "our DFT code", "known_error": "In our tests on 74 crystals, 83 quadrupole couplings of various elements lay typically 10% from the measured ones, and within 25% four times in five, though small ones can be far off."}, "notes": ["The gradients are for atoms at rest. Vzz is the tensor's principal value of largest size. A coupling is the size of eQVzz/h, for the isotope's tabulated quadrupole moment Q (Stone, IAEA, INDC(NDS)-0833, 2021). A site's number counts its element's sites in the structure's order.", "Spin–orbit coupling is left out, which can move the gradients at and beside Sn. In our tests it moved some heavy elements' by next to nothing, and Bi's in Bi₂Se₃ by over half.", "The gradient at Pd is what is left of large parts that cancel. In our repeats of gradients over 0.3 × 10²¹ V/m² that passed our other checks, our DFT code's and VASP's sizes differed by over a quarter at 3 of 36 sites of Pd and 12 of 55 of Pt."], "caution": "Some of these results are doubtful; see the notes after them.", "values": {"sites": {"Sr1": {"Vzz_1e21_V_per_m2": -1.82, "asymmetry": 0.42, "isotope": "87Sr", "quadrupole_coupling_size_MHz": 13.4, "highest_NQR_line_MHz": 2.2}, "Sr2": {"Vzz_1e21_V_per_m2": 3.94, "asymmetry": 0.43, "isotope": "87Sr", "quadrupole_coupling_size_MHz": 29.1, "highest_NQR_line_MHz": 4.77}, "Pd": {"Vzz_1e21_V_per_m2": -2.18, "asymmetry": 0.28, "Vzz_axis": "along b", "isotope": "105Pd", "quadrupole_coupling_size_MHz": 34.8, "highest_NQR_line_MHz": 10.3}, "Sn1": {"Vzz_1e21_V_per_m2": 11.8, "asymmetry": 0.84}, "Sn2": {"Vzz_1e21_V_per_m2": 10.0, "asymmetry": 0.71}, "Sn3": {"Vzz_1e21_V_per_m2": -20.3, "asymmetry": 0.93}}}, "structure": {"cell": {"a": 11.389, "b": 5.006, "c": 8.062, "beta": 133.72}, "sites": [["Sr", "2a", 0, 0, 0], ["Sr", "2a", 0.1056, 0, 0.6013], ["Pd", "2a", 0.3728, 0, 0.554], ["Sn", "2a", 0.3855, 0, 0.2163], ["Sn", "2a", 0.6814, 0, 0.9692], ["Sn", "2a", 0.7243, 0, 0.4016]], "relaxed_in": "r²SCAN", "starting_structure": "a calculated one from the Alexandria database"}, "ground_state": {"method": "r²SCAN", "program": "our DFT code", "energy_above_hull_meV_per_atom": 63, "magnetic_order": "none"}, "notes_on_the_results": {"notes": ["By Löwdin's projections, Pd's d orbitals hold 9.39 electrons, and dxy + dx²−y² − (dxz + dyz)/2 − dz² is +0.02, with z along the axis of Vzz. These counts move charge from anions to cations, so they compare only between sites with like neighbours, and to about 0.03 electron. A positive imbalance makes Vzz more positive, but uneven p orbitals, which aren't counted, often outweigh it.", "At Sr1, Sr2, Sn1, Sn2 and Sn3, a coarser mesh of k-points may change the gradient by up to a quarter, or by 0.04 × 10²¹ V/m² where it is small.", "Where the asymmetry is near 1, Vzz's sign and axis say little."]}, "run_times": {"this_property": ["Our DFT code, r²SCAN single point with electric field gradients, 2 runs (6 atoms): 20 s (1,215 k-points) and 36 s (2,400 k-points) on 16 vCPUs (AMD EPYC).", "Our DFT code, r²SCAN single point (6 atoms, 560 k-points): 26 s on 4 vCPUs (AMD EPYC).", "Together these used 17 vCPU-minutes."]}}